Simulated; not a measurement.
{"formula": "CrAsS3", "space_group": "Pnma", "property": "magnetic ground state among collinear orders", "method": {"name": "r²SCAN+rVV10", "program": "dft", "known_error": "On insulators without a U in our tests, it told rightly whether a magnet has a net moment or is an antiferromagnet in 124 of 135, missed measured ordered moments by 0.4 μB on average, and gave an order to 9 of 22 that really have none. Its competing phases and elements may have used any of our builds. Put on one zero, their energies agreed within 0.13 meV per atom in nine of ten, but about one magnetic run in fifty ended in another state."}, "notes": ["The moments are spins alone, and a site's is that within a sphere whose radius is about 0.4 of its atom's shortest bond.", "A label such as S2 counts that element's sites, in the structure's order.", "Without a U, the gap in r²SCAN+rVV10 of a compound with moments on an open d shell can be several times too narrow."], "caution": "Some of these results are doubtful; see the notes after them.", "structure": {"cell": {"a": 8.727, "b": 3.484, "c": 12.791}, "sites": [["Cr", "4c", 0.1461, 0.25, 0.0436], ["As", "4c", 0.05, 0.25, 0.6484], ["S", "4c", 0.006, 0.25, 0.887], ["S", "4c", 0.1729, 0.25, 0.4882], ["S", "4c", 0.2898, 0.25, 0.2061]], "relaxed_in": "r²SCAN+rVV10", "starting_structure": "a calculated one from the Alexandria database"}, "values": {"magnetic_order": "antiferromagnetic", "kind_of_order_is_decided_in_this_method": false, "net_moment_μB_per_formula_unit": 0.0, "site_moments_μB": {"Cr": [2.62, -2.62], "S2": [0.04, -0.04], "S3": [0.04, -0.04]}, "list_of_orders": [{"order": "parallel spins", "energy_meV_per_magnetic_atom": 0}, {"order": "spins opposed in none of the Cr–Cr pairs at 3.42 Å, all at 6.51 Å and half at 6.74 Å", "energy_meV_per_magnetic_atom": 1.7}, {"order": "spins opposed in none of the Cr–Cr pairs at 3.42 Å, none at 6.51 Å and all at 6.74 Å", "energy_meV_per_magnetic_atom": 2.1}, {"order": "spins opposed in half of the Cr–Cr pairs at 3.42 Å, half at 6.51 Å and half at 6.74 Å", "energy_meV_per_magnetic_atom": 10.2}, {"order": "the ground state's order (spins opposed in all of the Cr–Cr pairs at 3.42 Å, all at 6.51 Å and none at 6.74 Å)", "energy_meV_per_magnetic_atom": 17.2}]}, "ground_state": {"method": "r²SCAN+rVV10", "program": "dft", "energy_above_hull_meV_per_atom": 2}, "notes_on_the_results": {"notes": ["The lowest orders lie so close that the rougher and the final runs rank them differently, so the kind of order isn't decided.", "By their coarse meshes of k-points, the list's energies can be several meV off.", "Spins are opposed in all of the Cr–Cr pairs at 3.28 Å and in none at 3.48 Å. The spins form alternating (011) layers, 1.4 to 2.0 Å apart.", "This is the lowest state found from 13 collinear starts. The list's distances and energies, per Cr, are from rougher runs with fewer k-points, on the structure relaxed from parallel spins. With the two compared states relaxed and with the full k-points, this state lies 1.1 meV per Cr below parallel spins. The list leaves out further states, from +13.2 up.", "This order ends lower than in the list, after a relaxation that strains the crystal by up to 2.1% and shifts atoms by up to 0.07 Å."]}}